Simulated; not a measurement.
{"material": "amorphous SiO₂/largely crystalline HfO₂ with an oxide layer of 50% Ac and 50% Hg", "family": "dipole layers between amorphous silica and largely crystalline hafnia", "design": {"dopant": "Hg", "codopant": "Ac", "share": 50}, "added_cations_1e14_per_cm2": {"Ac": 3.63, "Hg": 3.63}, "method": "Learned potentials made this structure. NEP89 quenched the two films, and PET-MAD relaxed them, and then, with every mass set to 25 u, melted the middle of the stack at 5000 K, held it at 3200 K for 4.5 ps, cooled it to 1400 K in 9 ps and then to 100 K, and relaxed it. r²SCAN at 500 eV (PAW, Γ point, dipole correction) then relaxed it for up to 12 steps, towards 0.12 eV/Å. Atoms tagged 0 stayed where the potentials put them, and those tagged 2 moved as one body. The undoped stacks' and crystalline oxides' values were calculated beforehand in the DFT code, with the same PAW files. A threshold shift is the vacuum step of a blank, which is the same stack with a layer of HfO₂, less this stack's.", "check_against_measurements": "This method missed its check: for six elements, differences between mean shifts were 0.32 V off, where 0.25 was allowed and predicting no change gives 0.44. That supports a large change's direction, and not its size. The other quantities are unchecked. No measured shift was compared for Ac. No measured shift was compared for Hg.", "limits": "There is no silicon channel, gate metal or fixed charge, and the layer was put at the interface by hand. The potentials have no explicit long-range electrostatics. PET-MAD's energies favour large dipoles more than r²SCAN's do, so it probably exaggerates differences between layers. The slab's free faces can set its gap. The melt's height is fixed by an assumed volume for each oxide, which the added thickness mostly repeats.", "note": "This is one small glass. Its step scatters from glass to glass by 0.6 to 1.2 V, depending on the layer, so only the mean of many is a prediction. A state's shares are as the DFT code divides it among the atoms, and another division would give other shares.", "zero_of_the_shifts": "The blank only adds HfO₂ to HfO₂, which should shift nothing, yet its vacuum step lies 0.26 ± 0.05 V from that of the stack with no layer, for an unknown cause. So the zero of these shifts is unsure by about that much, and those from the blank were mostly more negative than the measured ones.", "r2SCAN": {"vacuum_step_hafnia_less_silica_eV": 0.559, "slab_gap_eV": 1.08, "highest_filled_state_shares": {"Si": 0.0, "O": 0.95, "Hf": 0.04, "Hg": 0.0, "Ac": 0.0}, "lowest_empty_state_shares": {"Si": 0.01, "O": 0.51, "Hf": 0.02, "Hg": 0.45, "Ac": 0.02}, "threshold_shift_V": -2.354, "largest_force_left_eV_per_angstrom": 1.878, "dopants": {"Ac": {"effective_coordination_number": 5.01, "oxygen_bond_angstrom": 2.489, "share_of_its_oxygens_on_Si": 0.24, "share_of_its_oxygens_on_Hf": 0.59}, "Hg": {"effective_coordination_number": 2.15, "oxygen_bond_angstrom": 2.062, "share_of_its_oxygens_on_Si": 0.25, "share_of_its_oxygens_on_Hf": 0.5}}, "Si_O_Si_bridges": 46, "oxygens_on_one_Si": 4, "O_O_bonds": 0}, "structure_from_the_learned_potentials": {"cell_angstrom": [10.5, 10.5, 29.0], "elements": "Si O O Si O O Si O O O O O O O O O O O Si Si O Si O O O O Si Si O O Si O O Si Si O Si O Si Si O O O O Si Si O O O O O O O Si Si O O O Si Si Si O O Si O O O Si O O O Si O O O O Hf O O O O Hf O O O O Hf O O O O O O Hf O Hf O O Hf O O O O Hf Hf Hf Hf Hf O Hf Hf Hf Hf O Hf Hf Hf O Hf O O O O Hf O Hf O O O O O O O O O O Hf O O Hf O Hf O O O Hg Hg O Hg Ac O Ac O O Ac O Ac O O O O Hg", "tags": "001001101000110110010000100110111011001001111000011011011100100101110101111211211112112222121222212212221121211121221122111221112212122211222112111111111111111111", "positions_angstrom": [[9.808, 4.388, 5.801], [6.827, 3.411, 7.594], [9.674, 6.374, 11.632], [0.954, 9.727, 6.248], [6.502, 7.398, 5.252], [4.84, 6.202, 9.439], [3.74, 4.959, 9.214], [2.878, 5.903, 8.156], [8.79, 7.569, 9.561], [0.759, 0.532, 5.262], [5.803, 4.938, 5.804], [9.678, 7.114, 7.256], [3.154, 5.32, 13.379], [3.114, 0.902, 9.013], [9.866, 4.404, 7.415], [3.216, 8.365, 9.168], [8.916, 4.429, 9.934], [4.779, 7.23, 7.089], [6.358, 0.833, 6.236], [8.789, 0.522, 10.968], [8.28, 4.0, 5.406], [10.03, 7.358, 5.693], [0.396, 3.266, 5.308], [7.738, 0.859, 7.135], [6.147, 3.894, 10.256], [0.888, 8.255, 5.567], [6.811, 3.658, 5.998], [10.215, 7.062, 10.242], [6.103, 9.642, 10.739], [4.859, 0.7, 6.952], [10.231, 4.462, 8.951], [3.23, 7.315, 11.593], [5.688, 3.248, 12.882], [3.263, 0.778, 7.386], [5.826, 3.114, 8.851], [3.203, 4.762, 10.746], [3.914, 7.117, 8.432], [10.159, 9.804, 7.27], [5.993, 0.723, 10.634], [6.037, 6.415, 6.447], [4.265, 3.652, 8.413], [10.08, 1.442, 11.39], [5.938, 1.544, 9.195], [0.645, 3.227, 9.486], [3.722, 5.794, 11.95], [0.844, 1.93, 6.113], [7.196, 6.24, 7.606], [6.655, 10.052, 5.255], [10.175, 5.834, 5.126], [2.069, 2.028, 11.25], [0.408, 5.887, 9.366], [2.39, 1.992, 6.676], [0.878, 8.136, 10.557], [3.094, 0.902, 10.641], [7.415, 8.677, 5.649], [8.906, 9.709, 11.867], [0.009, 3.882, 11.948], [2.566, 9.934, 11.178], [9.21, 0.554, 7.782], [8.287, 7.394, 8.024], [0.589, 2.639, 11.009], [6.299, 2.237, 5.391], [8.869, 8.301, 5.005], [2.5, 8.408, 10.64], [10.222, 1.77, 7.312], [7.798, 4.7, 12.252], [7.394, 1.324, 11.293], [6.246, 4.308, 11.822], [7.6, 8.695, 7.292], [8.99, 0.365, 9.358], [2.43, 9.941, 6.916], [9.221, 4.802, 11.5], [1.841, 8.228, 14.292], [6.21, 5.509, 20.259], [7.762, 8.304, 18.181], [6.305, 9.061, 23.984], [6.282, 4.304, 18.495], [6.25, 8.071, 20.219], [2.807, 9.064, 23.986], [6.194, 4.715, 16.485], [9.748, 5.476, 20.281], [2.912, 9.49, 18.635], [2.835, 5.474, 20.343], [4.552, 6.658, 21.981], [2.842, 8.019, 20.128], [8.897, 8.135, 14.25], [4.55, 2.661, 23.558], [9.803, 6.622, 23.943], [1.054, 9.383, 22.172], [2.803, 3.809, 23.995], [5.397, 8.258, 14.106], [6.301, 1.368, 23.928], [9.856, 7.959, 19.805], [2.804, 10.498, 22.452], [1.046, 1.413, 21.973], [6.306, 10.499, 22.456], [4.549, 1.408, 21.972], [1.328, 0.46, 18.266], [9.805, 0.003, 22.458], [9.805, 9.066, 23.99], [6.359, 2.795, 20.088], [4.554, 9.381, 22.167], [8.054, 1.412, 21.976], [4.555, 7.915, 23.562], [1.052, 1.536, 19.93], [8.099, 1.731, 19.738], [1.051, 2.661, 23.563], [2.863, 4.201, 18.522], [6.298, 3.809, 23.985], [1.099, 6.871, 19.759], [8.051, 7.009, 19.839], [9.608, 4.507, 18.328], [8.056, 7.915, 23.563], [4.62, 0.32, 18.466], [6.302, 5.249, 22.462], [2.802, 5.25, 22.468], [4.526, 6.864, 19.833], [1.1, 5.343, 18.386], [1.054, 7.917, 23.568], [9.802, 1.37, 23.933], [4.348, 5.618, 18.244], [2.808, 0.218, 20.357], [2.076, 2.942, 17.101], [9.804, 5.252, 22.469], [8.057, 6.661, 21.98], [1.863, 1.118, 16.285], [1.398, 8.163, 18.088], [6.326, 0.286, 20.394], [8.054, 4.135, 22.175], [8.058, 9.384, 22.17], [4.624, 3.087, 18.317], [2.804, 6.622, 23.939], [3.003, 9.987, 16.489], [2.8, 1.367, 23.923], [1.053, 4.136, 22.18], [6.307, 6.619, 23.933], [6.261, 9.523, 18.79], [9.81, 0.356, 20.302], [4.549, 4.132, 22.17], [8.052, 2.663, 23.562], [9.801, 3.812, 23.995], [4.611, 1.731, 19.857], [7.984, 3.173, 18.239], [1.05, 6.664, 21.985], [2.132, 1.556, 14.305], [5.99, 3.846, 14.799], [9.267, 6.499, 15.379], [9.727, 4.864, 16.355], [6.402, 0.335, 15.554], [3.662, 7.815, 15.543], [7.786, 0.424, 18.291], [9.781, 9.517, 17.863], [2.699, 2.772, 19.959], [5.392, 5.731, 12.017], [6.968, 8.191, 12.558], [4.544, 1.206, 11.27], [0.309, 9.675, 13.676], [4.596, 8.3, 18.195], [7.973, 5.698, 18.362], [10.092, 2.775, 19.419], [0.134, 0.234, 15.797], [2.682, 3.39, 13.835]]}, "structure_after_r2SCAN": {"cell_angstrom": [10.5, 10.5, 29.0], "elements": "Si O O Si O O Si O O O O O O O O O O O Si Si O Si O O O O Si Si O O Si O O Si Si O Si O Si Si O O O O Si Si O O O O O O O Si Si O O O Si Si Si O O Si O O O Si O O O Si O O O O Hf O O O O Hf O O O O Hf O O O O O O Hf O Hf O O Hf O O O O Hf Hf Hf Hf Hf O Hf Hf Hf Hf O Hf Hf Hf O Hf O O O O Hf O Hf O O O O O O O O O O Hf O O Hf O Hf O O O Hg Hg O Hg Ac O Ac O O Ac O Ac O O O O Hg", "tags": "001001101000110110010000100110111011001001111000011011011100100101110101111211211112112222121222212212221121211121221122111221112212122211222112111111111111111111", "positions_angstrom": [[9.808, 4.388, 5.801], [6.827, 3.411, 7.594], [9.746, 6.339, 11.629], [0.954, 9.727, 6.248], [6.502, 7.398, 5.252], [4.848, 6.212, 9.428], [3.745, 4.964, 9.208], [2.878, 5.903, 8.156], [8.793, 7.523, 9.561], [0.759, 0.532, 5.262], [5.803, 4.938, 5.804], [9.678, 7.114, 7.256], [3.212, 5.586, 13.352], [3.111, 0.922, 9.006], [9.866, 4.404, 7.415], [3.2, 8.395, 9.092], [8.934, 4.408, 9.944], [4.779, 7.23, 7.089], [6.358, 0.833, 6.236], [8.742, 0.479, 10.92], [8.28, 4.0, 5.406], [10.03, 7.358, 5.693], [0.396, 3.266, 5.308], [7.738, 0.859, 7.135], [6.171, 3.981, 10.176], [0.888, 8.255, 5.567], [6.811, 3.658, 5.998], [10.224, 7.029, 10.225], [6.043, 9.665, 10.598], [4.859, 0.7, 6.952], [10.236, 4.429, 8.952], [3.273, 7.396, 11.482], [5.676, 3.264, 12.7], [3.263, 0.778, 7.386], [5.822, 3.149, 8.837], [3.227, 4.798, 10.754], [3.914, 7.117, 8.432], [10.159, 9.804, 7.27], [5.949, 0.738, 10.578], [6.037, 6.415, 6.447], [4.265, 3.652, 8.413], [10.058, 1.343, 11.389], [5.884, 1.58, 9.173], [0.624, 3.181, 9.491], [3.764, 5.898, 11.888], [0.844, 1.93, 6.113], [7.196, 6.24, 7.606], [6.655, 10.052, 5.255], [10.175, 5.834, 5.126], [2.045, 2.025, 11.252], [0.418, 5.856, 9.35], [2.39, 1.992, 6.676], [0.87, 8.143, 10.47], [3.072, 0.92, 10.632], [7.415, 8.677, 5.649], [8.767, 9.582, 11.675], [-0.011, 3.798, 11.962], [2.516, 9.951, 11.117], [9.21, 0.554, 7.782], [8.287, 7.394, 8.024], [0.544, 2.567, 11.007], [6.299, 2.237, 5.391], [8.869, 8.301, 5.005], [2.477, 8.438, 10.556], [10.222, 1.77, 7.312], [7.795, 4.744, 12.21], [7.367, 1.3, 11.238], [6.263, 4.378, 11.732], [7.6, 8.695, 7.292], [8.965, 0.379, 9.329], [2.43, 9.941, 6.916], [9.244, 4.774, 11.515], [1.223, 7.815, 13.946], [5.435, 6.018, 19.594], [6.98, 8.753, 17.521], [5.557, 9.58, 23.323], [5.633, 4.789, 17.952], [5.479, 8.583, 19.556], [2.058, 9.583, 23.325], [5.524, 5.615, 15.96], [9.051, 6.036, 19.647], [2.138, 9.92, 18.015], [2.097, 5.959, 19.66], [3.803, 7.178, 21.321], [2.095, 8.508, 19.489], [8.49, 8.453, 14.192], [3.801, 3.18, 22.897], [9.055, 7.142, 23.282], [0.305, 9.902, 21.512], [2.055, 4.328, 23.335], [4.85, 8.826, 13.858], [5.552, 1.887, 23.268], [9.115, 8.506, 19.14], [2.055, 11.017, 21.792], [0.297, 1.932, 21.312], [5.557, 11.018, 21.795], [3.801, 1.927, 21.311], [0.637, 0.95, 17.615], [9.056, 0.522, 21.798], [9.057, 9.585, 23.33], [5.596, 3.276, 19.44], [3.806, 9.9, 21.506], [7.305, 1.931, 21.316], [3.807, 8.434, 22.902], [0.294, 2.017, 19.316], [7.292, 2.162, 19.084], [0.302, 3.18, 22.902], [2.098, 4.727, 17.872], [5.55, 4.328, 23.325], [0.339, 7.359, 19.137], [7.332, 7.541, 19.2], [8.903, 4.966, 17.773], [7.308, 8.434, 22.902], [3.807, 0.842, 17.683], [5.553, 5.768, 21.801], [2.054, 5.769, 21.807], [3.772, 7.366, 19.212], [0.346, 5.846, 17.716], [0.306, 8.436, 22.907], [9.053, 1.889, 23.272], [3.412, 6.24, 17.495], [2.074, 0.715, 19.681], [1.558, 3.489, 16.228], [9.055, 5.772, 21.808], [7.308, 7.18, 21.32], [1.307, 1.528, 15.81], [0.648, 8.587, 17.436], [5.574, 0.782, 19.683], [7.306, 4.654, 21.515], [7.309, 9.903, 21.51], [3.903, 3.672, 17.689], [2.055, 7.141, 23.278], [2.121, 10.103, 15.851], [2.051, 1.886, 23.263], [0.304, 4.655, 21.52], [5.558, 7.138, 23.272], [5.496, 10.011, 18.102], [9.008, 0.87, 19.565], [3.8, 4.651, 21.51], [7.303, 3.182, 22.902], [9.052, 4.331, 23.334], [3.838, 2.247, 19.181], [7.264, 3.622, 17.638], [0.301, 7.183, 21.324], [2.358, 1.758, 14.069], [5.73, 4.276, 14.537], [8.824, 6.591, 14.934], [9.127, 4.884, 15.775], [3.98, 0.329, 14.412], [3.005, 7.631, 15.402], [6.939, 0.904, 17.481], [9.001, 10.028, 17.188], [1.925, 3.235, 19.226], [5.439, 5.824, 11.947], [6.703, 8.23, 12.487], [4.519, 1.18, 11.277], [0.073, 9.627, 13.484], [3.854, 8.786, 17.549], [7.32, 6.151, 17.748], [9.436, 3.297, 18.777], [-0.346, 0.852, 15.116], [2.809, 3.641, 13.855]]}, "run_times": ["melt and quench of 2 cells with the learned potential PET-MAD, 64 runs (162 atoms): 2,187 to 12,971 s each on 4 vCPUs (AMD EPYC, Intel Xeon).", "r²SCAN relaxation, 117 runs (162 atoms): 395 to 4,771 s each on 16 vCPUs (AMD EPYC, Intel Xeon).", "HSE06 single point (162 atoms): 1,364 s on 16 vCPUs (AMD EPYC)."]}